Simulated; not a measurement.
{"formula": "Sc2AsSe", "space_group": "P4/mmm", "property": "relaxed structure and formation energy", "method": {"name": "r²SCAN", "program": "dft", "known_error": "On compounds other than oxides and halides in our tests, it missed measured formation enthalpies by 0.06 eV per atom and volumes by 1.6% on average. Its competing phases and elements may have used any of our builds. Put on one zero, their energies agreed within 0.13 meV per atom in nine of ten, but about one magnetic run in fifty ended in another state."}, "notes": ["A learned potential took the relaxation's first steps, and DFT finished it. No distortion of lower symmetry was looked for, except any that an order of spins or orbitals brings, so the crystal may be unstable against one.", "The hull is built from a list of measured and predicted phases of these elements, in the same method. Most of those were relaxed by a learned potential and then loosely by DFT, which in a few left the potential's cell as it was.", "In our tests the cohesive energies of 22 transition metals missed by 0.4 eV per atom on average, and a compound carries its elements' errors in proportion.", "The states at the Fermi level are averaged over about 0.1 eV.", "A label such as Sc1 counts that element's sites, in the structure's order.", "The formation energy is relative to hcp Sc (ferromagnetic in r²SCAN, unlike the real metal; the moments lower that metal by about 40 meV per Sc atom), black As (not its usual form) and trigonal Se."], "structure": {"cell": {"a": 3.863, "c": 5.461}, "sites": [["Sc", "1a", 0, 0, 0], ["Sc", "1d", 0.5, 0.5, 0.5], ["As", "1b", 0, 0, 0.5], ["Se", "1c", 0.5, 0.5, 0]], "relaxed_in": "r²SCAN", "before_relaxation": {"source": "a calculated one from the Alexandria database", "space_group": "P4/mmm", "cell": {"a": 3.872, "c": 5.48}, "sites": [["Sc", "1a", 0, 0, 0], ["Sc", "1d", 0.5, 0.5, 0.5], ["As", "1b", 0, 0, 0.5], ["Se", "1c", 0.5, 0.5, 0]]}}, "values": {"formation_energy_eV_per_atom": -1.75, "energy_above_hull_meV_per_atom": 18, "cohesive_energy_eV_per_atom": 5.11, "band_gap_eV": 0.0, "states_at_fermi_level_per_eV_per_atom": 0.38, "unenhanced_sommerfeld_coefficient_mJ_per_K2_per_mol_of_atoms": 0.9, "density_g_per_cm3": 4.97, "volume_Å3_per_atom": 20.37, "magnetic_order": "none", "dimensions_of_bonding": 3, "is_polar": false, "nearest_neighbours_Å": {"Sc–As": 2.73, "Sc–Se": 2.73}, "neighbours": {"Sc1": "2 As at 2.73 Å and 4 Se at 2.73 Å [ScAs₂Se₄ octahedron]", "Sc2": "2 Se at 2.73 Å and 4 As at 2.73 Å [ScSe₂As₄ octahedron]", "As": "6 Sc at 2.73 Å", "Se": "6 Sc at 2.73 Å"}, "shortest_distances_of_other_pairs_Å": {"Sc–Sc": 3.86}, "lowest_mixture_of_other_formulas": [{"formula": "Sc3AsSe2", "space_group": "C2/m", "share_of_atoms": 0.5, "formation_energy_eV_per_atom": -1.786, "structure_is_by_analogy": true}, {"formula": "Sc3As2Se", "space_group": "Immm", "share_of_atoms": 0.5, "formation_energy_eV_per_atom": -1.724, "structure_is_from": "OQMD"}], "energy_above_that_mixture_meV_per_atom": 5}, "notes_on_the_results": {"notes": ["Through its 2 As and 4 Se, Sc1 shares edges with 12 Sc, and corners with 6 Sc (Sc–As/Se–Sc 180°). Through its 4 As and 2 Se, Sc2 shares edges with 12 Sc, and corners with 6 Sc (Sc–Se/As–Sc 180°).", "The crystal lies 18 meV per atom above another structure of this formula, one from Alexandria in space group P6_3/mmc. That structure has a formation energy of −1.767 eV per atom and 20.6 Å³ per atom, and is listed with 8 atoms in its primitive cell. On its own mesh of k-points, that structure's gap is zero in r²SCAN.", "No lower state came from starting with parallel spins."]}, "run_times": {"relaxation_and_ground_state": ["The learned potential PET-MAD, first guess at the structure, which DFT may not use (4 atoms): 14 s on 4 vCPUs (AMD EPYC).", "r²SCAN single point, 4 runs (4 atoms): from 5 s (392 k-points, light settings) to 10 s (392 k-points, spin-polarised, light settings) on 4 vCPUs (AMD EPYC), summing to 29 s.", "r²SCAN relaxation (4 atoms, 490 k-points, 4 steps): 9 s on 4 vCPUs (AMD EPYC).", "r²SCAN relaxation (4 atoms, 2,592 k-points, 4 steps): 13 s on 16 vCPUs (AMD EPYC).", "r²SCAN single point with band energies (4 atoms, 490 k-points, bands at 258 k-points): 9 s on 4 vCPUs (AMD EPYC).", "Together these used 7.5 vCPU-minutes."]}}